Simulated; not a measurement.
{"formula": "CrNiIr", "space_group": "Imm2", "property": "relaxed structure and formation energy", "method": {"name": "r²SCAN", "program": "dft", "known_error": "On magnetic metals in our tests, it missed measured formation enthalpies by 0.08 eV per atom and volumes by 2% on average. Its competing phases and elements may have used any of our builds. Put on one zero, their energies agreed within 0.13 meV per atom in nine of ten, but about one magnetic run in fifty ended in another state."}, "notes": ["A learned potential took the relaxation's first steps, and DFT finished it. No distortion of lower symmetry was looked for, except any that an order of spins or orbitals brings, so the crystal may be unstable against one.", "The values with spin–orbit coupling rest on a further run, with no atom moved and the spins started along c. All the others leave it out.", "The hull is built from a list of measured and predicted phases of these elements, in the same method. Most of those were relaxed by a learned potential and then loosely by DFT, which in a few left the potential's cell as it was.", "In our tests the cohesive energies of 22 transition metals missed by 0.4 eV per atom on average, and a compound carries its elements' errors in proportion.", "The states at the Fermi level are averaged over about 0.1 eV.", "The formation energy is relative to antiferromagnetic bcc Cr, ferromagnetic fcc Ni and fcc Ir.", "Our list of phases has no other structure of this formula, so none was compared.", "r²SCAN puts the magnetic metals Cr, Fe and Co too low in energy beside many of their compounds, so one that has been made can seem unstable, most of all where that element is among its competing phases. In our tests, the formation energies of CoSb, Co₂P, Zr₂Co, HfCo₂, FeGe, FeSi and Cr₃Si lay about 0.1 to 0.2 eV per atom above measured ones, but those of Pt's alloys with Cr or Fe (CrPt₃, FePt, FePt₃ and Fe₃Pt) lay about as far below.", "r²SCAN can give a metal moments that are too large, or that the real one lacks, and can choose the wrong order."], "values": {"formation_energy_eV_per_atom": -0.089, "energy_above_hull_meV_per_atom": 77, "cohesive_energy_eV_per_atom": 5.18, "band_gap_eV": 0.0, "states_at_fermi_level_per_eV_per_atom": 0.73, "unenhanced_sommerfeld_coefficient_mJ_per_K2_per_mol_of_atoms": 1.73, "density_g_per_cm3": 13.44, "volume_Å3_per_atom": 12.48, "magnetic_order": "antiferromagnetic", "kind_of_order_is_decided_in_this_method": true, "net_moment_μB_per_formula_unit": 0.0, "formation_energy_with_spin_orbit_eV_per_atom": -0.095, "band_gap_with_spin_orbit_eV": 0.0, "states_at_fermi_level_with_spin_orbit_per_eV_per_atom": 0.76, "dimensions_of_bonding": 3, "is_polar": true, "nearest_neighbours_Å": {"Cr–Ir": 2.58, "Cr–Ni": 2.59}, "neighbours": {"Cr": "5 Ir (1 at 2.58 and 4 at 2.60 Å), 5 Ni at 2.59 Å and 2 Cr at 2.66 Å [cuboctahedron]", "Ni": "5 Cr at 2.59 Å, 5 Ir at 2.59 Å and 2 Ni at 2.66 Å [cuboctahedron]", "Ir": "5 Cr (1 at 2.58 and 4 at 2.60 Å), 5 Ni at 2.59 Å and 2 Ir at 2.66 Å [cuboctahedron]"}, "lowest_mixture_of_other_formulas": [{"formula": "CrIr", "space_group": "Pmma", "share_of_atoms": 0.667, "formation_energy_eV_per_atom": -0.249, "structure_is_by_analogy": true}, {"formula": "Ni", "share_of_atoms": 0.333}], "energy_above_that_mixture_meV_per_atom": 77}, "structure": {"cell": {"a": 2.656, "b": 3.629, "c": 7.768}, "sites": [["Cr", "2a", 0, 0, 0], ["Ni", "2a", 0, 0, 0.3338], ["Ir", "2a", 0, 0, 0.6676]], "relaxed_in": "r²SCAN", "before_relaxation": {"source": "a calculated one from the Alexandria database", "space_group": "Imm2", "cell": {"a": 2.64, "b": 3.628, "c": 7.773}, "sites": [["Cr", "2a", 0, 0, 0], ["Ni", "2a", 0, 0, 0.3351], ["Ir", "2a", 0, 0, 0.6643]]}}, "run_times": {"relaxation_and_ground_state": ["The learned potential PET-OMat, first guess at the structure, which DFT may not use (3 atoms): 8 s on 4 vCPUs (AMD EPYC).", "r²SCAN single point, 4 runs (3 atoms, spin-polarised): from 37 s (240 k-points) to 2.3 min (1,125 k-points, light settings) on 4 vCPUs (Intel Xeon), summing to 6.2 min.", "r²SCAN relaxation (3 atoms, 1,080 k-points, spin-polarised, 6 steps): 65 s on 4 vCPUs (Intel Xeon).", "r²SCAN relaxation, 4 runs (spin-polarised): from 7 s (6 atoms, 525 k-points, 5 steps) to 60 s (12 atoms, 315 k-points, 7 steps) on 16 vCPUs, summing to 2.3 min.", "r²SCAN single point, 11 runs (light settings): from 12 s (3 atoms, 1,125 k-points, spin-polarised) to 50 s (6 atoms, 576 k-points, spin-polarised) on 4 vCPUs (Intel Xeon), summing to 4.7 min.", "r²SCAN single point, 10 runs (spin-polarised): from 6 s (6 atoms, 800 k-points, light settings) to 3.2 min (12 atoms, 2,048 k-points) on 16 vCPUs, summing to 6.4 min.", "r²SCAN single point with band energies (6 atoms, 4,096 k-points, bands at 766 k-points, spin-polarised): 68 s on 16 vCPUs (Intel Xeon).", "r²SCAN single point with density of states (6 atoms, 294 k-points, 2,352-point k-mesh for the density of states, spin-polarised): 38 s on 16 vCPUs (Intel Xeon).", "r²SCAN+SOC single point with density of states (6 atoms, 294 k-points, 2,352-point k-mesh for the density of states): 60 s on 16 vCPUs (Intel Xeon).", "Together these used 3.9 vCPU-hours."]}}